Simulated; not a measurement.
{"formula": "SrP7", "space_group": "P2_1/c", "property": "spin–orbit splittings at the band edges", "method": {"name": "r²SCAN with spin–orbit coupling", "program": "dft", "known_error": "In our tests on 11 semiconductors with no atom heavier than tellurium, r²SCAN's split-off energies were typically 5% under the measured ones (in Carrier and Wei, arXiv:cond-mat/0403409), while its gaps are usually too narrow, and its spin splittings have had only one test against measurement (Sakano et al., arXiv:1205.3005)."}, "notes": ["The bands, and so the gap, were made self-consistent with spin–orbit coupling, with no atom moved.", "The crystal has an inversion, which with time reversal keeps every level twofold, so no band's spins are split.", "Coordinates of k are in the reciprocal axes of the conventional cell.", "The remaining notes are on the crystal's structure and ground state.", "The gap in r²SCAN is typically 20 to 30% too narrow, by our tests."], "structure": {"cell": {"a": 10.847, "b": 5.758, "c": 13.675, "beta": 124.22}, "sites": [["Sr", "4e", 0.2475, 0.1066, 0.2868], ["P", "4e", 0.0003, 0.537, 0.9199], ["P", "4e", 0.0432, 0.2033, 0.8699], ["P", "4e", 0.2125, 0.0526, 0.0433], ["P", "4e", 0.2157, 0.7053, 0.975], ["P", "4e", 0.3708, 0.5936, 0.277], ["P", "4e", 0.4119, 0.5638, 0.1378], ["P", "4e", 0.4167, 0.2163, 0.0708]], "relaxed_in": "r²SCAN", "starting_structure": "a guess, made by putting other elements into another crystal's structure, and relaxing or resizing it with learned potentials"}, "values": {"r²SCAN_gap_without_the_coupling_eV": 1.26, "r²SCAN_gap_with_the_coupling_eV": 1.25, "valence_top_at": "near k = (0, 0, 0.29)", "conduction_bottom_at": "near k = (0.5, 0.33, 0)", "valence_spin_splitting_meV": 0, "valence_spin_splitting_coefficient_α_eV_Å": 0, "conduction_spin_splitting_meV": 0, "conduction_spin_splitting_coefficient_α_eV_Å": 0}, "ground_state": {"method": "r²SCAN", "program": "dft", "energy_above_hull_meV_per_atom": 0, "magnetic_order": "none"}, "notes_on_the_results": {"notes": ["Without the coupling, neither edge is a threefold level that lies clear of the other bands, so no split-off energy is given."]}, "run_times": {"this_property": ["r²SCAN+SOC single point with band energies (32 atoms, 18 k-points, with a search for the band edges over many further k-points): 45 s on 16 vCPUs (AMD EPYC)."]}}